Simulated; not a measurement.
{"material": "amorphous Al₄₄Hf₂₈La₂₂Zr₆ oxynitride with 43% N", "family": "amorphous high-κ oxides", "design": {"base": "Al", "second": "La", "second_percent": 22, "third": "Zr", "third_percent": 6, "fourth": "Hf", "fourth_percent": 28, "nitrogen": 43}, "nominal_atomic_percent": {"Al": 18.53, "Hf": 11.79, "La": 9.27, "N": 24.89, "O": 32.99, "Zr": 2.53}, "method": "One cell of this glass, which learned potentials quenched from the melt and DFT then relaxed. One cell's values scatter about the glass's. Springs kept the hot anions from pairing. So fast a quench leaves more disorder than a real glass has, and the composition may really crystallise or unmix. VASP then calculated the cells in r²SCAN+rVV10 at one k-point, without spin. A cell counts as relaxed if no force is over 0.15 eV/Å. A learned potential proposes how the ions follow a strain or a field, and directions in which it slides are pinned. That can leave one cell's modulus a fifth too high. The moduli are Voigt's averages, an upper bound. Neighbours are counted within 1.32 times the cation's usual distance to its three nearest anions, and their means are over the cations. The mean bond length averages each kind of bond's median. The formation energy is from the elements' crystals and molecules, whose runs had their own cutoff and k-meshes, with no correction. The electrons' responses are plain r²SCAN's. The spectrum is of independent electrons on a finer mesh, with the empty bands raised by HSE06's shift. Tauc's line is fitted where α is 30,000 to 200,000 per cm, and no gap is given where it ends well below the cells' lowest transitions. The index is at 633 nm, from ε∞ in a finite field, with that spectrum's dispersion.", "check_against_measurements": {"summary": "Against measurements on dense films and bulk glasses of oxides and oxynitrides, this method's mean error, and its root-mean-square error in a change, were: density 1% low and 5% (45 cases); Young's modulus 18% low and 21% (29 cases); index 1% high and 3% (34 cases); dielectric constant κ 3% low and 37% (76 cases); Tauc gap 13% low and 23% (31 cases, and 1 with no value). Over amorphous materials of all sorts, they were 1% high and 2% for 50 bond lengths, and 1% high and 13% for 53 coordination numbers. No formation energy or thermal conductivity was compared.", "properties": {"density": {"bar": "met", "least_change_taken_as_resolved": "12%"}, "Young's modulus": {"bar": "missed, with an error in a change of 21% (23% among films), against a bar of 11% and 64% for predicting no change", "least_change_taken_as_resolved": "26%"}, "refractive index": {"bar": "missed, with an error in a change of 4.1% among films, against a bar of 3.5% and 19% for predicting no change", "least_change_taken_as_resolved": "7%"}, "dielectric constant κ": {"bar": "missed, with an error in a change of 37% (45% among films), against a bar of 15% and 90% for predicting no change", "least_change_taken_as_resolved": "57%"}, "Tauc gap": {"bar": "missed, with an error in a change of 23%, against a bar of 9% and 39% for predicting no change", "least_change_taken_as_resolved": "26%"}, "mean bond length": {"bar": "missed, with an error in a change of 2.7% among films, against a bar of 2% and 22% for predicting no change", "least_change_taken_as_resolved": "4%"}, "mean coordination number": {"bar": "missed, with an error in a change of 13% (15% among films), against a bar of 10% and 69% for predicting no change", "least_change_taken_as_resolved": "17%"}}}, "atoms_in_the_cell": {"Al": 18, "Hf": 12, "La": 9, "N": 25, "O": 33, "Zr": 3}, "density_g_per_cm3": 6.02, "youngs_modulus_gpa": 126.056, "mean_coordination": 5.19, "mean_bond_length_angstrom": 2.134, "formation_energy_ev_per_atom": -2.604, "static_dielectric_constant": 16.091, "refractive_index": 2.159, "tauc_gap_ev": 3.376, "bulk_modulus_gpa": 91.161, "shear_modulus_gpa": 49.646, "electronic_dielectric_constant": 4.44, "hse06_gap_between_levels_at_gamma_ev": 3.219, "failures": [], "structure_from_the_learned_potential": {"cubic_cell_side_angstrom": 11.165, "positions_angstrom": {"Al": [[10.182, 7.289, 2.182], [7.956, 1.917, 10.968], [8.949, 9.841, 1.116], [0.208, 8.8, 10.598], [0.599, 9.507, 4.324], [6.224, 9.243, 10.599], [8.806, 4.421, 2.997], [0.429, 0.576, 6.501], [2.602, 7.433, 5.102], [3.08, 5.908, 2.615], [6.914, 8.278, 1.637], [10.54, 0.526, 10.032], [2.682, 6.306, 7.937], [8.269, 1.224, 2.964], [6.904, 3.839, 5.627], [9.527, 3.169, 5.244], [10.023, 3.549, 10.365], [7.002, 0.086, 8.864]], "Hf": [[1.118, 8.973, 7.507], [6.063, 6.116, 8.072], [1.727, 8.729, 1.886], [4.396, 8.892, 3.596], [5.584, 0.562, 0.983], [2.862, 10.811, 10.008], [11.145, 6.072, 4.62], [0.763, 5.698, 11.124], [5.824, 3.336, 2.484], [9.219, 1.793, 7.662], [6.465, 0.825, 5.939], [5.186, 2.682, 8.992]], "La": [[7.776, 5.822, 11.03], [10.242, 5.904, 7.95], [7.211, 6.924, 4.928], [8.831, 8.948, 7.607], [2.591, 2.881, 0.568], [3.932, 4.423, 5.358], [1.5, 3.092, 8.359], [3.727, 7.21, 10.83], [2.913, 0.624, 3.561]], "N": [[0.316, 7.526, 0.885], [5.987, 5.237, 6.277], [2.07, 9.243, 11.044], [3.351, 1.805, 9.295], [5.166, 2.212, 7.014], [8.021, 2.702, 6.387], [7.195, 1.772, 1.571], [10.842, 8.42, 8.831], [3.513, 7.649, 2.111], [0.892, 10.501, 2.747], [2.386, 9.057, 4.186], [2.046, 5.896, 4.167], [4.312, 7.239, 8.328], [6.075, 7.587, 0.129], [10.327, 10.247, 11.145], [4.422, 2.046, 1.729], [0.13, 10.029, 6.025], [4.582, 10.878, 5.416], [6.306, 1.348, 10.111], [8.693, 8.053, 1.564], [10.187, 5.571, 2.871], [2.817, 10.093, 8.084], [1.616, 7.206, 6.668], [4.447, 7.663, 5.331], [1.723, 6.085, 9.48]], "O": [[4.452, 4.802, 2.94], [2.888, 4.622, 7.364], [7.975, 0.099, 7.216], [7.369, 9.6, 9.374], [6.307, 8.219, 3.24], [7.37, 4.648, 1.998], [7.397, 0.528, 4.272], [10.688, 4.457, 5.758], [0.659, 3.634, 10.656], [9.25, 2.703, 3.474], [2.46, 5.255, 1.062], [8.713, 0.871, 9.473], [10.997, 8.037, 3.645], [10.418, 1.753, 5.971], [5.604, 10.781, 7.772], [9.333, 0.014, 2.276], [4.519, 10.556, 2.372], [6.676, 8.059, 6.942], [7.071, 10.026, 0.905], [9.562, 7.076, 6.009], [5.576, 4.658, 9.415], [9.936, 1.898, 0.084], [10.029, 5.405, 10.427], [8.152, 4.676, 4.639], [1.411, 1.988, 2.261], [1.175, 0.796, 10.78], [10.202, 3.37, 8.557], [8.227, 3.573, 10.484], [5.869, 2.955, 4.432], [1.982, 1.425, 6.268], [4.744, 10.262, 10.668], [8.005, 6.417, 8.649], [11.102, 0.736, 8.28]], "Zr": [[0.048, 0.66, 1.522], [4.771, 8.829, 6.997], [3.719, 0.637, 7.071]]}}, "structure_relaxed_by_dft": {"cubic_cell_side_angstrom": 11.153, "positions_angstrom": {"Al": [[10.184, 7.251, 2.17], [7.958, 1.878, 10.959], [8.945, 9.819, 1.124], [0.183, 8.788, 10.58], [0.625, 9.507, 4.314], [6.226, 9.228, 10.57], [8.794, 4.415, 2.991], [0.458, 0.619, 6.524], [2.635, 7.431, 5.082], [3.087, 5.849, 2.599], [6.935, 8.228, 1.597], [10.518, 0.524, 10.039], [2.642, 6.314, 7.886], [8.277, 1.198, 2.989], [6.899, 3.857, 5.647], [9.532, 3.163, 5.252], [9.992, 3.543, 10.361], [6.986, 0.085, 8.832]], "Hf": [[1.126, 8.993, 7.496], [6.031, 6.149, 8.043], [1.704, 8.708, 1.88], [4.406, 8.807, 3.478], [5.587, 0.531, 0.959], [2.849, 10.814, 10.019], [0.002, 6.08, 4.629], [0.756, 5.67, 11.092], [5.85, 3.27, 2.52], [9.213, 1.8, 7.672], [6.442, 0.89, 5.905], [5.202, 2.734, 9.075]], "La": [[7.702, 5.748, 10.974], [10.221, 5.915, 7.956], [7.2, 6.937, 4.936], [8.827, 8.994, 7.546], [2.58, 2.859, 0.623], [3.896, 4.316, 5.342], [1.491, 3.162, 8.376], [3.729, 7.208, 10.797], [2.947, 0.602, 3.567]], "N": [[0.316, 7.5, 0.861], [5.932, 5.244, 6.261], [2.055, 9.208, 11.01], [3.371, 1.841, 9.388], [5.196, 2.274, 7.113], [8.039, 2.731, 6.382], [7.191, 1.734, 1.584], [10.816, 8.429, 8.795], [3.489, 7.583, 2.071], [0.9, 10.488, 2.735], [2.405, 9.036, 4.126], [2.089, 5.865, 4.17], [4.249, 7.261, 8.296], [6.057, 7.564, 0.097], [10.313, 10.23, 11.144], [4.427, 1.992, 1.777], [0.172, 10.053, 6.016], [4.537, 11.084, 5.392], [6.308, 1.317, 10.111], [8.707, 8.028, 1.553], [10.182, 5.56, 2.897], [2.805, 10.13, 8.084], [1.6, 7.23, 6.615], [4.476, 7.729, 5.31], [1.638, 6.002, 9.382]], "O": [[4.462, 4.737, 2.916], [2.88, 4.649, 7.306], [7.956, 0.154, 7.213], [7.361, 9.587, 9.336], [6.316, 8.153, 3.19], [7.366, 4.59, 1.965], [7.448, 0.458, 4.305], [10.657, 4.48, 5.761], [0.642, 3.617, 10.675], [9.233, 2.697, 3.491], [2.462, 5.229, 1.036], [8.718, 0.848, 9.473], [11.045, 8.018, 3.605], [10.418, 1.765, 5.985], [5.607, 10.759, 7.71], [9.333, 11.148, 2.285], [4.484, 10.481, 2.307], [6.648, 8.033, 6.982], [7.066, 9.991, 0.9], [9.543, 7.113, 5.982], [5.56, 4.742, 9.473], [9.908, 1.909, 0.101], [9.986, 5.38, 10.474], [8.09, 4.699, 4.606], [1.384, 2.006, 2.315], [1.167, 0.787, 10.81], [10.206, 3.388, 8.563], [8.184, 3.525, 10.406], [5.897, 2.868, 4.479], [1.987, 1.523, 6.334], [4.736, 10.222, 10.618], [7.986, 6.365, 8.619], [11.092, 0.74, 8.29]], "Zr": [[0.05, 0.668, 1.542], [4.746, 8.851, 7.005], [3.741, 0.71, 7.101]]}}, "run_times": ["melt and quench on the learned potential PET-MAD-S 1.6 (with VASP's single points, to correct its pressure), 6 runs (97 to 102 atoms): 4,643 to 4,968 s each on 4 vCPUs (Intel Xeon).", "r²SCAN+rVV10 relaxation in VASP, 6 runs (97 to 102 atoms): 280 to 1,202 s each on 16 vCPUs (AMD EPYC, Intel Xeon).", "r²SCAN response to a field in VASP, 4 runs (100 to 102 atoms): 1,619 to 2,614 s each on 16 vCPUs (AMD EPYC, Intel Xeon).", "r²SCAN+rVV10 force constants in VASP, 4 runs (100 to 102 atoms): 665 to 1,990 s each on 16 vCPUs (AMD EPYC, Intel Xeon).", "r²SCAN+rVV10 elastic constants in VASP, 6 runs (97 to 102 atoms): 1,460 to 2,366 s each on 16 vCPUs (AMD EPYC, Intel Xeon).", "HSE06 levels in VASP, 4 runs (100 to 102 atoms): 276 to 429 s each on 16 vCPUs (AMD EPYC, Intel Xeon).", "r²SCAN optical spectrum in VASP, 4 runs (100 to 102 atoms): 751 to 1,118 s each on 16 vCPUs (AMD EPYC, Intel Xeon)."]}